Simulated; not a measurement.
{"molecule": "Ni(NMe2)2", "what": "How bis(dimethylamido)nickel ionises, takes up an electron and breaks into ions, in the gas", "formula": "C4H12N2Ni", "ligands": {"NMe2": "dimethylamido"}, "about": "Each species is calculated as one molecule in vacuum, in its lowest form found. Molecules are chosen to fill series, and some have never been made.", "series": ["The ions of M(NMe2)2, in the gas", "The ions of NiX2, in the gas", "Ions by the loss of NMe2 from M(NMe2)2, in the gas", "Ions by the loss of X from NiX2, in the gas"], "method": {"program": "PySCF 2.15.1, with density fitting. Our own code converges most of its orbitals, by direct minimisation, moves the atoms, and does some of its sums in a faster order.", "structures": "Relaxed in ωB97X-D3(BJ) and def2-TZVP (def2-SVP on C and H past 12 atoms), with core potentials beyond Kr, and with diffuse s and p functions for an anion. Differences of its forces gave the harmonic vibrations. Hirshfeld's charges and spins rest on spherical, spin-restricted Hartree–Fock atoms in their ground configurations, with fractional fillings.", "search": "A neutral's shapes, conformers and spins were searched with the learned potential OrbMol-v2, and then with DFT. Each ion was relaxed in its likely spins, first in def2-SVP, from the neutral's structure, from forms that the potential proposed and, with up to 8 atoms, from stretched and bent ones. NMe2⁺ also started with a hydrogen moved on to the radical's N, O or S. An ion is given in the lowest form that any start reached, even if its bonds changed. Other isomers weren't searched for, and may lie lower.", "energies": "Differences of single points on those structures, with all electrons and scalar relativity (X2C), in x2c-TZVPPall with diffuse s, p and d functions (on H, x2c-TZVPall with a diffuse s). Each electronic state is the lowest found in ωB97X-D3(BJ), and the other methods start from it. Open shells are unrestricted, and so is a singlet where that was found to lower it. The main method is ωB97M-V, whose VV10 term is added after convergence, and B2GP-PLYP is a double hybrid. Each species has the spin that is lowest in ωB97M-V, unless all three other functionals put another lower. PBE0, and r²SCAN more so, tend to spread a hole or an extra electron too widely, which makes such ions too stable. An anion counts only if it holds its electron, in ωB97M-V and at its own structure, since the energy of one that doesn't depends on the basis.", "CCSD(T)": "On BHandHLYP's determinant of the same state, in x2c-QZVPPall with diffuse s to f functions (on H, x2c-TZVPPall with diffuse s and p). The empty orbitals are cut to the natural ones with fillings over about 10⁻⁴, and MP2 adds the rest. The valence is correlated, with the outer core of groups 1 to 12 and the filled d shell of groups 13 and 14. It isn't extrapolated to a complete basis.", "shared_terms": "Every method's value includes the same spin–orbit shift, from two-component X2C with Boettger's screening, in a split-valence basis, with 30% exact and 70% non-collinear Slater exchange, whose spin part is scaled where a transition metal's spin would otherwise change. In tests that scaling itself lowered a state by up to 0.14 eV (2% of an ionisation energy), and which states had it isn't recorded. The shift can also miss much of a degenerate level's lowering, which matters most in small radicals of heavy metals. Adiabatic values and thresholds are for 0 K, with the same unscaled zero-point energies. Vertical ones have none. An affinity is positive where the anion lies below the neutral.", "neutrals_whose_search_was_refined_in_PBE0-D3(BJ)_in_dft": ["NMe2"]}, "checks_against_measurements": ["On 24 measured vertical ionisation energies of transition metals' compounds (d⁰ and d¹⁰ halides and oxides, metallocenes and two carbonyls), ωB97M-V is off by a mean of 0.22 eV (2.3%), which passes the limit of 5% that was set beforehand, as do its trends. It had no case like this one, so this counts as unchecked.", "On 23 measured adiabatic ionisation energies of transition metals' compounds (small oxides, carbonyls, Cp compounds and three monofluorides), ωB97M-V is off by a mean of 0.22 eV (2.9%), which passes the limit of 5% that was set beforehand, as do its trends. It had no case like this one, so this counts as unchecked.", "On 36 measured adiabatic electron affinities of transition metals' compounds (mostly oxides and carbonyls, with only two halides), ωB97M-V is off by a mean of 0.20 eV (9.8%), which passes the limit of 12% that was set beforehand, as do its trends. It had no case like this one, so this counts as unchecked.", "On 14 measured vertical detachment energies (two thirds of them of metal halides' closed-shell anions), ωB97M-V is off by a mean of 0.13 eV (2.7%), but that is too few to judge. It gave no value for 1 more. Its mean signed error is -2.0%, and its largest is 0.22 eV. Its differences between related molecules are 17% off, and 5 of the 5 that are clearly not zero have the right sign. The other methods' mean errors are PBE0-D3(BJ) 11.1% on 14, r²SCAN-D4 15.0% on 14, B2GP-PLYP-D3(BJ) 5.4% on 14, CCSD(T) 1.2% on 14.", "On 16 measured thresholds of dissociative ionisation (of halomethanes, three hydrides and three carbonyls), ωB97M-V is off by a mean of 0.25 eV (2.1%), which passes the limit of 3% that was set beforehand, as do its trends. It had no case like this one, so this counts as unchecked.", "Vertical affinities and the other thresholds have no check of their own."], "check_of_the_search": "120 of these molecules, of up to 25 atoms, were drawn at random and calculated again from other starts, with twice the search. Of 63 main-group ones, 59 kept their ionisation energies and adiabatic affinity within 0.05 eV (about 0.5% of an ionisation energy), and in 1 a value changed by over 0.2 eV or only one search found the ion. Of 57 with a transition metal, 54 kept their ionisation energies and adiabatic affinity within 0.05 eV (about 0.5% of an ionisation energy), and in none a value changed by over 0.2 eV or only one search found the ion.", "check_in_a_second_code": "Psi4 1.11 repeated ωB97M-V's single points for 56 small molecules drawn at random, from its own first guess and with no search for the electronic state. Of 99 adiabatic ionisation energies and affinities, 88 agree within 0.02 eV (about 0.2% of an ionisation energy, or 1% of an affinity), and 9 differ by over 0.1 eV. In 8 of those Psi4's total energies are the higher, as they would be if it stopped in a higher state. The median difference is 0.3 meV. ", "doubts": ["Some of these results are doubtful; see the notes after them."], "ionisation": {"vertical_ionisation_energy": {"eV": {"ωB97M-V": 6.87, "PBE0-D3(BJ)": 6.72, "r²SCAN-D4": 6.56, "B2GP-PLYP-D3(BJ)": 6.29, "CCSD(T)": 6.84}, "agreement": "They agree on its sign, and span 0.58 eV (8% of ωB97M-V's).", "of_which_eV": {"spin–orbit": -0.02}}, "adiabatic_ionisation_energy": {"eV": {"ωB97M-V": 6.76, "PBE0-D3(BJ)": 6.64, "r²SCAN-D4": 6.53, "B2GP-PLYP-D3(BJ)": 6.21, "CCSD(T)": 6.78}, "agreement": "They agree on its sign, and span 0.57 eV (8% of ωB97M-V's).", "of_which_eV": {"zero-point": -0.03, "spin–orbit": -0.02}}, "the_ion's_relaxation_from_the_neutral's_structure_in_ωB97M-V_eV": -0.07, "the_orbital_that_is_emptied_in_ωB97M-V": {"percent_on": {"N 2p": 70, "H 1s": 15, "Ni 3d": 12}, "rms_radius_Å": 1.6, "without_that_electron_it_is_a": "doublet"}}, "attachment": {"vertical_electron_affinity": {"eV": {"ωB97M-V": 1.23, "PBE0-D3(BJ)": 1.09, "r²SCAN-D4": 1.12, "B2GP-PLYP-D3(BJ)": 1.75, "CCSD(T)": 1.44}, "agreement": "They agree on its sign, and span 0.66 eV (54% of ωB97M-V's).", "of_which_eV": {"spin–orbit": -0.01}}, "adiabatic_electron_affinity": {"eV": {"ωB97M-V": 1.38, "PBE0-D3(BJ)": 1.22, "r²SCAN-D4": 1.2, "B2GP-PLYP-D3(BJ)": 1.88, "CCSD(T)": 1.53}, "agreement": "They agree on its sign, and span 0.68 eV (49% of ωB97M-V's).", "of_which_eV": {"zero-point": 0.1, "spin–orbit": -0.01}}, "anion's_vertical_detachment_energy": {"eV": {"ωB97M-V": 1.42, "PBE0-D3(BJ)": 1.25, "r²SCAN-D4": 1.25, "B2GP-PLYP-D3(BJ)": 1.96, "CCSD(T)": 1.61}, "agreement": "They agree on its sign, and span 0.71 eV (50% of ωB97M-V's).", "of_which_eV": {"spin–orbit": -0.01}}, "the_ion's_relaxation_from_the_neutral's_structure_in_ωB97M-V_eV": -0.05, "the_extra_electron's_orbital_in_the_relaxed_anion_in_ωB97M-V": {"percent_on": {"Ni 3d": 74, "Ni 4s": 22}, "rms_radius_Å": 1.2, "without_that_electron_it_is_a": "triplet"}}, "breaking": {"a_threshold_is": "The least energy that an electron has to bring, for two parts at rest in their lowest forms. An ion can appear later than that, since no barrier or rate of breaking is calculated, and attachment happens only at the molecule's resonances, which aren't calculated either. A negative threshold means that the step gives out energy. To break a bond into neutrals or an ion pair, an electron usually has to excite the molecule first, which can take several eV more than the energy given. Only the breaks that are listed were calculated, and another, such as one within a ligand or the loss of H2 or HX, may need less.", "breaks": [{"parts": [{"species": "Ni(NMe2)", "name": "(dimethylamido)nickel", "spins": {"Ni(NMe2)": "doublet", "Ni(NMe2)⁺": "triplet", "Ni(NMe2)⁻": "triplet"}, "in_ωB97M-V_eV": {"adiabatic ionisation energy": 6.7, "adiabatic electron affinity": 0.78}}, {"species": "NMe2", "name": "dimethylaminyl radical", "spins": {"NMe2": "doublet", "NMe2⁺": "singlet", "NMe2⁻": "singlet"}, "in_ωB97M-V_eV": {"adiabatic ionisation energy, to NMe2⁺ (rearranged)": 5.76, "adiabatic electron affinity": 0.47}, "notes": ["NMe2⁺ has 1 stretched or broken C–H bond (1.97 Å) and 1 new N–H contact at a bonding distance (1.02 Å).", "In the search's def2-SVP, the lowest form with the neutral's bonds is a triplet 3.2 eV higher, which may not be a minimum."]}], "thresholds": [{"bond dissociation energy at 0 K": "Ni(NMe2)2 → Ni(NMe2) + NMe2", "eV": {"ωB97M-V": 2.8, "PBE0-D3(BJ)": 2.89, "r²SCAN-D4": 2.92, "B2GP-PLYP-D3(BJ)": 3.3, "CCSD(T)": 3.05}, "agreement": "They agree on its sign, and span 0.50 eV (18% of ωB97M-V's).", "of_which_eV": {"zero-point": -0.12, "spin–orbit": 0.01}}, {"dissociative ionisation": "e⁻ + Ni(NMe2)2 → Ni(NMe2)⁺ + NMe2 + 2 e⁻", "eV": {"ωB97M-V": 9.5, "PBE0-D3(BJ)": 9.55, "r²SCAN-D4": 9.8, "B2GP-PLYP-D3(BJ)": 9.17, "CCSD(T)": 9.85}, "agreement": "They agree on its sign, and span 0.68 eV (7% of ωB97M-V's).", "of_which_eV": {"zero-point": -0.14, "spin–orbit": -0.01}, "dissociation_energy_of_Ni(NMe2)2⁺_into_these_in_ωB97M-V_eV": 2.74}, {"dissociative ionisation": "e⁻ + Ni(NMe2)2 → Ni(NMe2) + NMe2⁺ (rearranged) + 2 e⁻", "eV": {"ωB97M-V": 8.56, "PBE0-D3(BJ)": 8.78, "r²SCAN-D4": 8.91, "B2GP-PLYP-D3(BJ)": 9.03, "CCSD(T)": 8.78}, "agreement": "They agree on its sign, and span 0.47 eV (5% of ωB97M-V's).", "of_which_eV": {"zero-point": 0.03, "spin–orbit": 0.01}, "dissociation_energy_of_Ni(NMe2)2⁺_into_these_in_ωB97M-V_eV": 1.8}, {"dissociative attachment": "e⁻ + Ni(NMe2)2 → Ni(NMe2)⁻ + NMe2", "eV": {"ωB97M-V": 2.02, "PBE0-D3(BJ)": 2.01, "r²SCAN-D4": 2.08, "B2GP-PLYP-D3(BJ)": 2.33, "CCSD(T)": 2.19}, "agreement": "They agree on its sign, and span 0.32 eV (16% of ωB97M-V's).", "of_which_eV": {"zero-point": -0.16, "spin–orbit": 0.0}, "dissociation_energy_of_Ni(NMe2)2⁻_into_these_in_ωB97M-V_eV": 3.4}, {"dissociative attachment": "e⁻ + Ni(NMe2)2 → Ni(NMe2) + NMe2⁻", "eV": {"ωB97M-V": 2.33, "PBE0-D3(BJ)": 2.49, "r²SCAN-D4": 2.52, "B2GP-PLYP-D3(BJ)": 2.83, "CCSD(T)": 2.54}, "agreement": "They agree on its sign, and span 0.50 eV (21% of ωB97M-V's).", "of_which_eV": {"zero-point": -0.19, "spin–orbit": 0.01}, "dissociation_energy_of_Ni(NMe2)2⁻_into_these_in_ωB97M-V_eV": 3.71}, {"ion pair": "e⁻ + Ni(NMe2)2 → Ni(NMe2)⁻ + NMe2⁺ (rearranged) + e⁻", "eV": {"ωB97M-V": 7.78, "PBE0-D3(BJ)": 7.9, "r²SCAN-D4": 8.07, "B2GP-PLYP-D3(BJ)": 8.06, "CCSD(T)": 7.93}, "agreement": "They agree on its sign, and span 0.29 eV (4% of ωB97M-V's).", "of_which_eV": {"zero-point": -0.01, "spin–orbit": 0.0}}]}], "notes": ["In ωB97M-V the lowest dissociative ionisation here is e⁻ + Ni(NMe2)2 → Ni(NMe2) + NMe2⁺ (rearranged) + 2 e⁻, at 8.56 eV. It's the lowest in the other methods too.", "Of the thresholds given, the lowest whose ion keeps its own bonds is e⁻ + Ni(NMe2)2 → Ni(NMe2)⁺ + NMe2 + 2 e⁻, at 9.50 eV.", "In ωB97M-V the lowest dissociative attachment here is e⁻ + Ni(NMe2)2 → Ni(NMe2)⁻ + NMe2, at 2.02 eV. It's the lowest in the other methods too."]}, "structures": [{"species": "Ni(NMe2)2", "spin": "triplet", "⟨S²⟩_in_ωB97M-V": 2.01, "spins_relaxed": ["singlet", "triplet"], "electronic_energies_of_other_low_spins_over_this_one_eV": {"singlet": {"ωB97M-V": 0.15, "PBE0-D3(BJ)": 0.14, "r²SCAN-D4": -0.1, "B2GP-PLYP-D3(BJ)": 0.26, "note": "This is a mixture of spins (⟨S²⟩ is 0.67 in ωB97M-V), so the pure singlet's gap may differ much."}}, "starts_relaxed": {"by the learned potential": 66, "by DFT": 3}, "in_ωB97X-D3(BJ)": {"parts": [{"part": "Ni", "count": 1, "Hirshfeld_charge_e": 0.35, "Hirshfeld_spin": 1.5}, {"part": "NMe2", "count": 2, "distances_Å": {"Ni–N": 1.791}, "Hirshfeld_charge_e": -0.18, "Hirshfeld_spin": 0.25}], "angles_degrees": {"N–Ni–N": [180]}, "zero_point_energy_eV": 4.449, "atoms_Å": "Ni 0.000 0.000 0.000; C 1.441 2.460 0.201; N 0.893 1.417 -0.635; C 1.142 1.646 -2.039; H 1.010 3.454 -0.040; H 1.235 2.259 1.265; H 2.541 2.547 0.085; H 0.711 0.836 -2.652; H 2.228 1.692 -2.265; H 0.698 2.600 -2.390; C -1.115 -1.668 2.038; N -0.893 -1.418 0.632; C -1.471 -2.441 -0.209; H -0.671 -2.632 2.362; H -2.195 -1.709 2.286; H -0.664 -0.873 2.654; H -2.569 -2.519 -0.072; H -1.285 -2.224 -1.274; H -1.045 -3.443 0.006"}}, {"species": "Ni(NMe2)2⁺", "spin": "doublet", "⟨S²⟩_in_ωB97M-V": 1.65, "spins_relaxed": ["doublet", "quartet"], "electronic_energies_of_other_low_spins_over_this_one_eV": {"quartet": {"ωB97M-V": 0.06, "PBE0-D3(BJ)": 0.08, "r²SCAN-D4": 0.19, "B2GP-PLYP-D3(BJ)": 0.12}}, "starts_relaxed": {"by the learned potential": 44, "by DFT": 4}, "in_ωB97X-D3(BJ)": {"parts": [{"part": "Ni", "count": 1, "Hirshfeld_charge_e": 0.36, "Hirshfeld_spin": 1.07}, {"part": "NMe2", "count": 1, "distances_Å": {"Ni–N": 1.807}, "Hirshfeld_charge_e": 0.28, "Hirshfeld_spin": 0.76}, {"part": "NMe2", "count": 1, "distances_Å": {"Ni–N": 1.865}, "Hirshfeld_charge_e": 0.36, "Hirshfeld_spin": -0.83}], "angles_degrees": {"N–Ni–N": [180]}, "zero_point_energy_eV": 4.416, "atoms_Å": "Ni 0.000 0.000 0.000; C 1.464 2.454 0.224; N 0.905 1.431 -0.634; C 1.134 1.658 -2.046; H 1.032 3.439 -0.028; H 1.264 2.235 1.282; H 2.556 2.522 0.072; H 0.691 0.855 -2.651; H 2.218 1.707 -2.251; H 0.694 2.623 -2.351; C -1.164 -1.696 2.064; N -0.934 -1.476 0.654; C -1.487 -2.498 -0.205; H -0.744 -2.672 2.366; H -2.250 -1.730 2.264; H -0.708 -0.901 2.668; H -2.575 -2.582 -0.037; H -1.298 -2.271 -1.262; H -1.040 -3.477 0.044"}}, {"species": "Ni(NMe2)2⁻", "spin": "doublet", "⟨S²⟩_in_ωB97M-V": 0.76, "spins_relaxed": ["doublet", "quartet"], "starts_relaxed": {"by the learned potential": 24, "by DFT": 3}, "in_ωB97X-D3(BJ)": {"parts": [{"part": "Ni", "count": 1, "Hirshfeld_charge_e": -0.03, "Hirshfeld_spin": 0.88}, {"part": "NMe2", "count": 2, "distances_Å": {"Ni–N": 1.845}, "Hirshfeld_charge_e": -0.48, "Hirshfeld_spin": 0.06}], "angles_degrees": {"N–Ni–N": [180]}, "zero_point_energy_eV": 4.354, "atoms_Å": "Ni 0.000 0.000 0.000; C 1.494 2.493 0.167; N 0.924 1.460 -0.648; C 1.171 1.720 -2.036; H 1.079 3.509 -0.062; H 1.307 2.300 1.236; H 2.603 2.589 0.039; H 0.737 0.929 -2.669; H 2.263 1.776 -2.283; H 0.737 2.694 -2.383; C -1.173 -1.721 2.034; N -0.924 -1.461 0.646; C -1.490 -2.496 -0.169; H -0.740 -2.695 2.381; H -2.265 -1.777 2.279; H -0.739 -0.930 2.667; H -2.599 -2.596 -0.041; H -1.304 -2.301 -1.238; H -1.071 -3.510 0.059"}}], "notes_on_the_results": {"doubts": ["The methods disagree on the spin of Ni(NMe2)2: the singlet is lower in r²SCAN-D4, by up to 0.10 eV. The relaxed Ni(NMe2)2 is taken as the triplet in every method.", "The quartet of Ni(NMe2)2⁺ lies too close to its doublet to be sure of its spin.", "In ωB97M-V, Ni(NMe2)2⁺ is a mixture of spins (⟨S²⟩ is 1.65, against 0.75 for a pure doublet), and no energy is corrected for that.", "In the reference determinant of CCSD(T), Ni(NMe2) is a mixture of spins (⟨S²⟩ is 1.38, against 0.75 for a pure doublet), which makes CCSD(T) and B2GP-PLYP-D3(BJ) less sure.", "In B2GP-PLYP-D3(BJ), Ni(NMe2) slid away from the electronic state that it started in.", "The methods disagree on the spin of Ni(NMe2)⁻: the singlet is lower in B2GP-PLYP-D3(BJ), by up to 0.52 eV. The relaxed Ni(NMe2)⁻ is taken as the triplet in every method.", "In ωB97M-V, Ni(NMe2)2⁺ at the neutral's structure is a mixture of spins (⟨S²⟩ is 1.59, against 0.75 for a pure doublet), and no energy is corrected for that."]}, "run_times": ["search over shapes, conformers and spins, with the learned potential OrbMol-v2, 2 runs (10 to 19 atoms): 27 to 95 s each on 4 vCPUs (AMD EPYC).", "ωB97X-D3(BJ) relaxations of a neutral species, with its vibrations, and its single points in four functionals and with spin–orbit coupling, and its ions at that structure, its Hartree–Fock orbitals and its dipole in small fields, in PySCF (19 atoms): 2,681 s on 8 vCPUs (AMD EPYC).", "CCSD(T) in a quadruple-zeta basis, in PySCF, 6 runs (19 atoms): 7,086 to 19,531 s each on 32 vCPUs (AMD EPYC, Intel Xeon).", "search over the ions' shapes, conformers and spins, with the learned potential OrbMol-v2, 3 runs (9 to 19 atoms): 25 to 103 s each on 4 vCPUs (AMD EPYC).", "ωB97X-D3(BJ) relaxations of a cation, with its vibrations, and its single points in four functionals and with spin–orbit coupling, in PySCF (19 atoms): 1,692 s on 8 vCPUs (AMD EPYC).", "ωB97X-D3(BJ) relaxations of an anion, with its vibrations, and its single points in four functionals and with spin–orbit coupling, in PySCF (19 atoms): 1,783 s on 8 vCPUs (Intel Xeon).", "ωB97X-D3(BJ) relaxations of a neutral species, with its vibrations, and its single points in four functionals and with spin–orbit coupling, and its ions at that structure, its Hartree–Fock orbitals and its dipole in small fields, in PySCF, 2 runs (9 to 10 atoms): 333 to 1,395 s each on 4 vCPUs (AMD EPYC, Intel Xeon).", "CCSD(T) in a quadruple-zeta basis, in PySCF, 6 runs (10 atoms): 567 to 1,497 s each on 16 vCPUs (AMD EPYC, Intel Xeon).", "ωB97X-D3(BJ) relaxations of a cation, with its vibrations, and its single points in four functionals and with spin–orbit coupling, in PySCF, 2 runs (9 to 10 atoms): 185 to 927 s each on 4 vCPUs (AMD EPYC, Intel Xeon).", "ωB97X-D3(BJ) relaxations of an anion, with its vibrations, and its single points in four functionals and with spin–orbit coupling, in PySCF, 2 runs (9 to 10 atoms): 236 to 1,652 s each on 4 vCPUs (AMD EPYC, Intel Xeon).", "CCSD(T) in a quadruple-zeta basis, in PySCF, 3 runs (9 atoms): 47 to 250 s each on 4 vCPUs (AMD EPYC, Intel Xeon)."]}